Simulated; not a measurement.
{"formula": "C14H18N2O5Zn", "space_group": "C2/c", "property": "spin–orbit splittings at the band edges", "method": {"name": "r²SCAN with spin–orbit coupling", "program": "dft", "known_error": "In our tests on 11 semiconductors with no atom heavier than tellurium, r²SCAN's split-off energies were typically 5% under the measured ones (in Carrier and Wei, arXiv:cond-mat/0403409), while its gaps are usually too narrow, and its spin splittings have had only one test against measurement (Sakano et al., arXiv:1205.3005)."}, "notes": ["The bands, and so the gap, were made self-consistent with spin–orbit coupling, with no atom moved.", "The crystal has an inversion, which with time reversal keeps every level twofold, so no band's spins are split.", "Coordinates of k are in the reciprocal axes of the conventional cell.", "The remaining notes are on the crystal's structure and ground state.", "The gap in r²SCAN+rVV10 is typically 20 to 30% too narrow, by our tests."], "values": {"r²SCAN_gap_without_the_coupling_eV": 2.43, "r²SCAN_gap_with_the_coupling_eV": 2.43, "valence_top_at": "zone-boundary point k = (0, 1, 0)", "conduction_bottom_at": "zone-boundary point k = (0, 1, 0)", "valence_spin_splitting_meV": 0, "valence_spin_splitting_coefficient_α_eV_Å": 0, "conduction_spin_splitting_meV": 0, "conduction_spin_splitting_coefficient_α_eV_Å": 0}, "structure": {"cell": {"a": 10.866, "b": 18.55, "c": 7.061, "beta": 117.09}, "sites": [["N", "8f", -0.0003, 0.1503, 0.0661], ["H", "8f", 0.0389, 0.3683, 0.5084], ["H", "8f", 0.0738, 0.2849, 0.8539], ["H", "8f", 0.0839, 0.0468, 0.1391], ["H", "8f", 0.0969, 0.0501, 0.4786], ["H", "8f", 0.1161, 0.2445, 0.4932], ["H", "8f", 0.1313, 0.2401, 0.1708], ["H", "8f", 0.2146, 0.1649, 0.5708], ["H", "8f", 0.2141, 0.1561, 0.2381], ["H", "8f", 0.2279, 0.4541, 0.5598], ["Zn", "4e", 0, 0.855, 0.25], ["C", "8f", 0.0031, 0.9241, 0.861], ["C", "8f", 0.0226, 0.4261, 0.5057], ["C", "8f", 0.1066, 0.4519, 0.0294], ["C", "8f", 0.1221, 0.1892, 0.4447], ["C", "8f", 0.1252, 0.1863, 0.2278], ["C", "8f", 0.1279, 0.4738, 0.5346], ["C", "8f", 0.2219, 0.4003, 0.0679], ["O", "4e", 0, 0.7462, 0.25], ["O", "8f", 0.1568, 0.0732, 0.8565], ["O", "8f", 0.1977, 0.3345, 0.0326]], "relaxed_in": "r²SCAN+rVV10", "starting_structure": "a measured one from the Crystallography Open Database"}, "ground_state": {"method": "r²SCAN+rVV10", "program": "dft", "energy_above_hull_meV_per_atom": 146, "magnetic_order": "none"}, "notes_on_the_results": {"notes": ["Without the coupling, neither edge is a threefold level that lies clear of the other bands, so no split-off energy is given."]}, "run_times": {"this_property": ["r²SCAN single point, 2 runs (80 atoms): 10 s (20 k-points) and 19 s (60 k-points) on 16 vCPUs (AMD EPYC).", "r²SCAN single point with band energies, 2 runs (80 atoms, 20 k-points): 14 s (bands at 16 k-points) and 23 s (bands at 60 k-points) on 16 vCPUs (AMD EPYC).", "r²SCAN+SOC single point with band energies (80 atoms, 20 k-points, with a search for the band edges over many further k-points): 31 s on 16 vCPUs (AMD EPYC).", "Together these used 26 vCPU-minutes."]}}